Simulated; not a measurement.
{"film": "hydrogenated amorphous silicon carbonitride (SiCN:H) with 39% H", "gas": "NH₃", "bond": "Si–H", "reaction": "Si–H + NH₃ → Si–NH₂ + H₂", "method": "Plane-wave PAW DFT in VASP 6.6.1, at Γ, in fixed periodic cells with one molecule and no spin. The learned potential PET-MAD, with D3(BJ), proposed paths from each bond's roomiest sides, chose the bonds that DFT repeats, and chose the optimiser's steps. r²SCAN+rVV10 converged every minimum and saddle on its own forces at 400 eV, and relaxed down both sides of each saddle. Vibrations, and the energies that an outcome or a doubt quotes, are also at those settings. The other energies are single points at those structures, at 600 eV and with harder PAW datasets for most non-metals, in r²SCAN+rVV10, r²SCAN, rev-vdW-DF2 and PBE0-D3(BJ), of which the last three may prefer other structures. The top and the products were also tried as a triplet and with opposed spins, in r²SCAN+rVV10.", "cells": "The film is modelled by 5 periodic cells, with no surface, which were chosen from 12 for a low energy and a wide gap. Each was built from chosen groups, with no dangling bond, by Wooten, Winer and Weaire's bond switching on our own rough springs, at a chosen 1.9 g/cm³, so its chemistry is assumed, and a deposited film has more defects. The learned potential PET-MAD-S 1.6 then relaxed each, with or without a brief anneal, and kept whichever of 50 or more local disturbances lowered it, and r²SCAN+rVV10 relaxed it to zero stress. This record uses 3 of them, with their atoms relaxed again in VASP.", "atoms_in_a_cell": {"Si": 36, "N": 22, "C": 28, "H": 54}, "check_against_measurements": "These reactions missed our check against the literature, which is thin, and covers only H₂O and H₂ at Si–O, Ge–O, Si–Si and Si–N. With zero-point energies, r²SCAN+rVV10's lowest energies of reaction were 0.5 to 1.6 eV under four measured enthalpies, in silica, a sodium silicate and amorphous silicon, with one sign right. That mean error of 1.1 eV, or 530% of their size, misses both our first mark of 35% and the looser 0.3 eV that replaced it. Looking afterwards, we found each measured value between our lowest and typical ones, so these quickly made cells' most strained bonds are probably weaker than those that such measurements see. Only two of three measured orders were right, as H₂ came out harder to free from silicon than from its nitride. Two barriers met their mark of 25% on average, which says little: H₂'s release from silicon was 36% too high, and SiO₂'s typical barrier for H₂O matched a value that a model only extrapolates from the growth of cracks.", "known_errors": "In 14 such reactions of small molecules, all four functionals put the top too low against CCSD(T), by 0.16 to 0.23 eV on average (12 to 18%). So their agreement doesn't bound the error, and a rate may be 10³ to 10⁴ times too high at 25 °C, though tunnelling would raise the true one. Their energies of reaction were 0.03 to 0.05 eV off (4 to 8%). At 26 bonds in films, none of them a sulphide or selenide, our second DFT code agreed in r²SCAN+rVV10 to about 0.01 eV (1 to 2%). So did a 2×2×2 mesh, but for In₂O₃ and silicon's Si–Si, where it was 0.05 to 0.08 eV higher (3 to 13%). The search can miss the molecule's lowest pose near a bond, which leaves a barrier too low. The rest is by the learned potential. In a cell twice as wide, tops moved by 0.05 eV on average (3%) and products by 0.08 eV (13%), mostly down. The choice of random bonds leaves a typical value unsure by about 0.2 eV (11% of a top, and 27% of an energy of reaction), and a lowest value depends on these cells' few most strained bonds. In eight cases of silicon's compounds with no metal, a search with twice the effort moved no lowest or median top or energy of reaction by over 0.07 eV (7% of their mean size).", "definitions": "The molecule H–Y splits across one of the film's bonds M–X, to give M–Y and X–H. Here M is Si, X is H, and Y is the molecule's N. Energies over the free gas include the strain of making room in a cell of fixed volume, which a surface would spare, and which can outweigh the bonds' own energies in a dense film or for a large molecule. The molecule reacts alone, inside the film. A second molecule, a surface, a charge or a radical can lower the barrier greatly. Other reactions, as where H goes to an atom that isn't bonded to M, weren't searched, and may be easier or end lower. These products too may lie lower once they have moved further apart. The top is the path's highest saddle, and the barrier counts from the lowest minimum found before it, which is usually the intact molecule near the bond or bound to M. Its way through the film to that minimum isn't included, and may be the slower step. The potential also proposed other forms of the molecule and of the products near the path's two ends, and the ways between those and the path weren't followed. The energy of reaction is that of the products' lowest form found, with the molecule that leaves taken to the gas. Where the film relaxed lower once the gas was taken away, energies count from that. Rates are for one bond, by harmonic transition-state theory, with no tunnelling or back reaction. Only the molecule, M, X and X's own H vibrate, none more softly than 60 cm⁻¹. A prefactor goes with the barrier as given, and so holds the zero-point term. The rate at 1 bar is the rate once there times the chance that a molecule is there, in equilibrium with an ideal gas, and free energies have each gas at 1 bar. The film needn't last at these temperatures.", "search": "The cells have 30 such bonds. The potential searched 24 at random, and 6 more whose tops or products were their cell's lowest in a quicker look at the rest. At the random ones it found a saddle at 24. Those counts aren't DFT's.", "summary_eV": {"the lowest top over the free gas": {"r²SCAN+rVV10": 0.84, "r²SCAN": 1.11, "rev-vdW-DF2": 0.77, "PBE0-D3(BJ)": 0.83}, "the barrier at the bond with the lowest top": {"r²SCAN+rVV10": 1.24, "r²SCAN": 1.32, "rev-vdW-DF2": 1.15, "PBE0-D3(BJ)": 1.21}, "the lowest energy of reaction": {"r²SCAN+rVV10": -0.71, "r²SCAN": -0.55, "rev-vdW-DF2": -0.66, "PBE0-D3(BJ)": -0.62}, "a typical top over the free gas": {"r²SCAN+rVV10": 1.71, "r²SCAN": 1.96, "rev-vdW-DF2": 1.72, "PBE0-D3(BJ)": 1.7, "note": "It's over 3 bonds. A doubt at one of them: With the gas taken from the path's start, the film relaxes to a form 0.11 eV over its first, so energies over the bare film may be too high by as much, and the barrier off by as much."}, "a typical barrier": {"r²SCAN+rVV10": 1.97, "r²SCAN": 2.0, "rev-vdW-DF2": 1.94, "PBE0-D3(BJ)": 1.96, "note": "It's over 3 bonds. A doubt at one of them: With the gas taken from the path's start, the film relaxes to a form 0.11 eV over its first, so energies over the bare film may be too high by as much, and the barrier off by as much."}, "a typical energy of reaction": {"r²SCAN+rVV10": -0.42, "r²SCAN": -0.28, "rev-vdW-DF2": -0.37, "PBE0-D3(BJ)": -0.34, "note": "It's over 3 bonds. A doubt at one of them: With the gas taken from the path's start, the film relaxes to a form 0.11 eV over its first, so energies over the bare film may be too high by as much, and the barrier off by as much."}}, "methods_agree_on": {"the sign of the lowest energy of reaction": true, "the sign of a typical energy of reaction": true, "the order of the bonds' tops": false, "the order of their energies of reaction": true}, "bonds": [{"cell": 1, "atoms_M_and_X": [23, 93], "chosen_for": "a low top", "outcome": "The path has 2 saddles. The barrier counts from another minimum of the molecule's, which lies 0.65 eV under the path's start.", "over_the_free_gas_and_the_bare_film_eV": {"before the top": {"r²SCAN+rVV10": -0.4, "r²SCAN": -0.21, "rev-vdW-DF2": -0.38, "PBE0-D3(BJ)": -0.38}, "top": {"r²SCAN+rVV10": 0.84, "r²SCAN": 1.11, "rev-vdW-DF2": 0.77, "PBE0-D3(BJ)": 0.83}, "products": {"r²SCAN+rVV10": -0.53, "r²SCAN": -0.38, "rev-vdW-DF2": -0.48, "PBE0-D3(BJ)": -0.43}}, "barrier_eV": {"r²SCAN+rVV10": 1.24, "r²SCAN": 1.32, "rev-vdW-DF2": 1.15, "PBE0-D3(BJ)": 1.21}, "r²SCAN+rVV10": {"zero-point_energies_to_add_eV": {"before the top": 0.04, "top": 0.05, "products": -0.17}, "top's_imaginary_wavenumber_with_the_rest_of_the_film_held_per_cm": 155, "each_step's_start,_saddle_and_end_over_the_path's_start,_at_the_search's_settings,_eV": [[0.0, 0.58, 0.33], [0.33, 0.41, -0.59]], "bare_film": {"M's_neighbours_Å": "H 1.48, H 1.50, N 1.73, C 1.87", "X's_neighbours_Å": "Si 1.50", "distances_Å": {"M–X": 1.5}, "Bader_charges": {"M": 2.79, "X": -0.68}, "gap_at_Γ_eV": {"r²SCAN+rVV10": 3.94, "PBE0-D3(BJ)": 5.49}}, "before the top": {"distances_Å": {"M–X": 1.49, "M–Y": 3.65, "Y–H": 1.02, "X–H": 4.17}, "Bader_charges": {"M": 2.79, "X": -0.67, "Y": -1.19, "H": 0.4}, "Y's_neighbours_Å": "H 1.02, H 1.02, H 1.02", "gap_at_Γ_eV": {"r²SCAN+rVV10": 3.85, "PBE0-D3(BJ)": 5.43}}, "top": {"distances_Å": {"M–X": 2.15, "M–Y": 1.9, "Y–H": 1.02, "X–H": 2.33}, "Bader_charges": {"M": 2.83, "X": -0.61, "Y": -1.43, "H": 0.48}, "gap_at_Γ_eV": {"r²SCAN+rVV10": 3.67, "PBE0-D3(BJ)": 5.09}}, "products": {"distances_Å": {"M–Y": 1.74}, "Bader_charges": {"M": 2.91, "Y": -1.58}, "Y's_neighbours_Å": "H 1.02, H 1.02, Si 1.74", "gap_at_Γ_eV": {"r²SCAN+rVV10": 3.88, "PBE0-D3(BJ)": 5.45}}, "atoms_about_M_at_the_top_Å": "Si(M) 0.00 0.00 0.00; H -0.25 1.02 1.07; N 0.18 1.07 -1.32; C -1.43 -1.18 0.10; N(Y) 1.65 -0.41 0.85; H(X) 0.78 -1.49 -1.33; H 0.10 2.05 -1.06; H 1.44 -0.40 1.88; H 2.30 0.35 0.64; H(H) 2.09 -1.29 0.58; Si -2.32 -1.01 -1.54; Si -0.13 0.70 -2.98; Si -0.96 -3.05 0.08; C -1.05 -0.97 -3.00; H 1.35 -2.95 0.94; C 0.38 -3.17 1.39; Si 0.04 -2.57 -2.75; H 3.22 -1.68 -1.38; N -0.59 -3.58 -1.50; N 4.24 -1.73 -1.26; H 4.32 -1.08 1.73; H 2.34 -3.55 -2.30; C 1.71 -3.38 -3.18; N 3.22 -3.90 0.34; Si 4.56 -2.84 0.04", "rates": {"25 °C": {"log10_prefactor_per_s": 10.8, "log10_rate_once_there_per_s": -10.1, "log10_rate_at_1_bar_per_s": -10.4, "its_range_over_the_methods": [-14.6, -9.1], "free_energy_of_reaction_eV": -0.55}, "400 °C": {"log10_prefactor_per_s": 10.4, "log10_rate_once_there_per_s": 1.1, "log10_rate_at_1_bar_per_s": -1.8, "its_range_over_the_methods": [-3.9, -1.3], "free_energy_of_reaction_eV": -0.44}, "900 °C": {"log10_prefactor_per_s": 10.3, "log10_rate_once_there_per_s": 4.9, "log10_rate_at_1_bar_per_s": 1.1, "its_range_over_the_methods": [0.0, 1.4], "free_energy_of_reaction_eV": -0.35}}}}, {"cell": 1, "atoms_M_and_X": [29, 92], "chosen_for": "being typical", "outcome": "The path has one saddle. The barrier counts from another minimum of the molecule's, which lies 0.04 eV under the path's start.", "over_the_free_gas_and_the_bare_film_eV": {"before the top": {"r²SCAN+rVV10": -0.45, "r²SCAN": -0.26, "rev-vdW-DF2": -0.45, "PBE0-D3(BJ)": -0.44}, "top": {"r²SCAN+rVV10": 1.72, "r²SCAN": 1.96, "rev-vdW-DF2": 1.71, "PBE0-D3(BJ)": 1.78}, "products": {"r²SCAN+rVV10": -0.38, "r²SCAN": -0.25, "rev-vdW-DF2": -0.32, "PBE0-D3(BJ)": -0.29}}, "barrier_eV": {"r²SCAN+rVV10": 2.18, "r²SCAN": 2.22, "rev-vdW-DF2": 2.16, "PBE0-D3(BJ)": 2.22}, "r²SCAN+rVV10": {"zero-point_energies_to_add_eV": {"before the top": 0.03, "top": -0.08, "products": -0.18}, "top's_imaginary_wavenumber_with_the_rest_of_the_film_held_per_cm": 1324, "bare_film": {"M's_neighbours_Å": "H 1.47, N 1.73, N 1.75, N 1.77", "X's_neighbours_Å": "Si 1.47", "distances_Å": {"M–X": 1.47}, "Bader_charges": {"M": 2.98, "X": -0.66}, "gap_at_Γ_eV": {"r²SCAN+rVV10": 3.94, "PBE0-D3(BJ)": 5.49}}, "before the top": {"distances_Å": {"M–X": 1.47, "M–Y": 4.74, "Y–H": 1.02, "X–H": 2.56}, "Bader_charges": {"M": 2.98, "X": -0.67, "Y": -1.17, "H": 0.4}, "Y's_neighbours_Å": "H 1.02, H 1.02, H 1.02", "gap_at_Γ_eV": {"r²SCAN+rVV10": 3.88, "PBE0-D3(BJ)": 5.45}}, "top": {"distances_Å": {"M–X": 1.88, "M–Y": 1.89, "Y–H": 1.34, "X–H": 0.99}, "Bader_charges": {"M": 3.04, "X": -0.47, "Y": -1.47, "H": 0.34}, "gap_at_Γ_eV": {"r²SCAN+rVV10": 3.91, "PBE0-D3(BJ)": 5.48}}, "products": {"distances_Å": {"M–Y": 1.71}, "Bader_charges": {"M": 3.09, "Y": -1.62}, "Y's_neighbours_Å": "H 1.01, H 1.01, Si 1.71", "gap_at_Γ_eV": {"r²SCAN+rVV10": 3.85, "PBE0-D3(BJ)": 5.41}}, "rates": {"25 °C": {"log10_prefactor_per_s": 12.7, "log10_rate_once_there_per_s": -24.0, "log10_rate_at_1_bar_per_s": -24.1, "its_range_over_the_methods": [-26.5, -23.8], "free_energy_of_reaction_eV": -0.42}, "400 °C": {"log10_prefactor_per_s": 11.3, "log10_rate_once_there_per_s": -5.0, "log10_rate_at_1_bar_per_s": -7.1, "its_range_over_the_methods": [-8.8, -7.0], "free_energy_of_reaction_eV": -0.31}, "900 °C": {"log10_prefactor_per_s": 10.9, "log10_rate_once_there_per_s": 1.5, "log10_rate_at_1_bar_per_s": -1.5, "its_range_over_the_methods": [-2.5, -1.5], "free_energy_of_reaction_eV": -0.24}}}}, {"cell": 2, "atoms_M_and_X": [1, 87], "chosen_for": "being typical", "outcome": "The path has one saddle. The barrier counts from another minimum of the molecule's, which lies 0.03 eV under the path's start.", "over_the_free_gas_and_the_bare_film_eV": {"top": {"r²SCAN+rVV10": 1.76, "r²SCAN": 2.0, "rev-vdW-DF2": 1.79, "PBE0-D3(BJ)": 1.67}, "products": {"r²SCAN+rVV10": -0.41, "r²SCAN": -0.27, "rev-vdW-DF2": -0.35, "PBE0-D3(BJ)": -0.33}}, "r²SCAN+rVV10": {"zero-point_energies_to_add_eV": {"before the top": 0.04, "top": -0.01, "products": -0.17}, "top's_imaginary_wavenumber_with_the_rest_of_the_film_held_per_cm": 586, "bare_film": {"M's_neighbours_Å": "H 1.49, H 1.49, C 1.85, C 1.87", "X's_neighbours_Å": "Si 1.49", "distances_Å": {"M–X": 1.49}, "Bader_charges": {"M": 2.7, "X": -0.67}, "gap_at_Γ_eV": {"r²SCAN+rVV10": 3.89, "PBE0-D3(BJ)": 5.46}}, "before the top": {"distances_Å": {"M–X": 1.5, "M–Y": 4.94, "Y–H": 1.02, "X–H": 4.4}, "Bader_charges": {"M": 2.71, "X": -0.68, "Y": -1.18, "H": 0.39}, "Y's_neighbours_Å": "H 1.02, H 1.02, H 1.02", "gap_at_Γ_eV": {"r²SCAN+rVV10": 3.86, "PBE0-D3(BJ)": 5.44}}, "top": {"distances_Å": {"M–X": 2.17, "M–Y": 1.83, "Y–H": 1.09, "X–H": 1.38}, "Bader_charges": {"M": 2.78, "X": -0.57, "Y": -1.5, "H": 0.47}, "gap_at_Γ_eV": {"r²SCAN+rVV10": 3.68, "PBE0-D3(BJ)": 5.19}}, "products": {"distances_Å": {"M–Y": 1.73}, "Bader_charges": {"M": 2.85, "Y": -1.63}, "Y's_neighbours_Å": "H 1.01, H 1.01, Si 1.73", "gap_at_Γ_eV": {"r²SCAN+rVV10": 3.88, "PBE0-D3(BJ)": 5.46}}, "atoms_about_M_at_the_top_Å": "Si(M) 0.00 0.00 0.00; H -1.24 0.79 0.33; C 0.72 -0.25 1.66; N(Y) 0.96 1.39 -0.70; C -0.70 -1.28 -1.14; H(H) 1.82 0.74 -0.82; H(X) 2.01 -0.61 -0.56; H 1.08 2.12 0.00; H 0.33 0.53 2.33; H 1.81 -0.19 1.61; H 0.63 1.83 -1.56; Si -2.20 -0.39 -1.92; H -1.53 1.93 -1.72; H 2.43 -1.98 -0.05; H -0.51 1.09 -2.92; H 2.44 -1.72 -1.86; H 0.27 3.96 -0.22; N 2.66 -2.97 0.20; H 2.95 2.70 -0.51; C 2.00 -2.23 -2.73; H 1.57 2.87 -2.86", "rates": {"25 °C": {"log10_prefactor_per_s": 11.5, "its_range_over_the_methods": [-28.4, -22.8], "free_energy_of_reaction_eV": -0.44}, "400 °C": {"log10_prefactor_per_s": 10.6, "log10_rate_at_1_bar_per_s": -8.0, "its_range_over_the_methods": [-9.8, -7.3], "free_energy_of_reaction_eV": -0.34}, "900 °C": {"log10_prefactor_per_s": 10.3, "log10_rate_at_1_bar_per_s": -2.2, "its_range_over_the_methods": [-3.3, -1.8], "free_energy_of_reaction_eV": -0.26}}}, "doubts": ["Some of these results are doubtful; see the notes after them."], "notes_on_the_results": {"doubts": ["With the gas taken from the path's start, the film relaxes to a form 0.11 eV over its first, so energies over the bare film may be too high by as much, and the barrier off by as much."]}}, {"cell": 2, "atoms_M_and_X": [18, 95], "chosen_for": "being typical", "outcome": "The path has one saddle.", "over_the_free_gas_and_the_bare_film_eV": {"before the top": {"r²SCAN+rVV10": -0.1, "r²SCAN": 0.15, "rev-vdW-DF2": 0.01, "PBE0-D3(BJ)": -0.11}, "top": {"r²SCAN+rVV10": 1.66, "r²SCAN": 1.91, "rev-vdW-DF2": 1.64, "PBE0-D3(BJ)": 1.66}, "products": {"r²SCAN+rVV10": -0.47, "r²SCAN": -0.33, "rev-vdW-DF2": -0.43, "PBE0-D3(BJ)": -0.39}}, "barrier_eV": {"r²SCAN+rVV10": 1.76, "r²SCAN": 1.76, "rev-vdW-DF2": 1.64, "PBE0-D3(BJ)": 1.76}, "r²SCAN+rVV10": {"zero-point_energies_to_add_eV": {"before the top": 0.08, "top": -0.07, "products": -0.19}, "top's_imaginary_wavenumber_with_the_rest_of_the_film_held_per_cm": 1074, "bare_film": {"M's_neighbours_Å": "H 1.49, C 1.86, C 1.86, C 1.89", "X's_neighbours_Å": "Si 1.49", "distances_Å": {"M–X": 1.49}, "Bader_charges": {"M": 2.74, "X": -0.67}, "gap_at_Γ_eV": {"r²SCAN+rVV10": 3.89, "PBE0-D3(BJ)": 5.46}}, "before the top": {"distances_Å": {"M–X": 1.5, "M–Y": 3.87, "Y–H": 1.02, "X–H": 3.31}, "Bader_charges": {"M": 2.74, "X": -0.68, "Y": -1.19, "H": 0.38}, "Y's_neighbours_Å": "H 1.02, H 1.02, H 1.02", "gap_at_Γ_eV": {"r²SCAN+rVV10": 3.87, "PBE0-D3(BJ)": 5.45}}, "top": {"distances_Å": {"M–X": 1.96, "M–Y": 1.9, "Y–H": 1.16, "X–H": 1.22}, "Bader_charges": {"M": 2.78, "X": -0.57, "Y": -1.48, "H": 0.44}, "gap_at_Γ_eV": {"r²SCAN+rVV10": 3.67, "PBE0-D3(BJ)": 5.21}}, "products": {"distances_Å": {"M–Y": 1.73}, "Bader_charges": {"M": 2.87, "Y": -1.59}, "Y's_neighbours_Å": "H 1.02, H 1.02, Si 1.73", "gap_at_Γ_eV": {"r²SCAN+rVV10": 3.88, "PBE0-D3(BJ)": 5.47}}, "atoms_about_M_at_the_top_Å": "Si(M) 0.00 0.00 0.00; C -0.97 -0.90 1.32; C 1.88 -0.03 0.12; N(Y) -0.91 1.54 -0.63; C -0.32 -1.13 -1.55; H(X) 0.12 1.44 1.32; H(H) -0.60 1.88 0.44; H -0.51 -0.46 2.21; H -1.41 -1.33 -1.58; H -1.90 1.39 -0.86; H 2.29 0.88 0.55; H -0.46 2.07 -1.37; H -3.06 0.44 0.25; H 0.71 1.89 -2.87; H -0.97 1.74 -3.46; H -1.94 2.18 2.93; H 0.14 4.14 -1.07; H -3.42 2.47 1.18; H -1.42 4.14 1.24", "rates": {"25 °C": {"log10_prefactor_per_s": 14.9, "log10_rate_once_there_per_s": -14.8, "log10_rate_at_1_bar_per_s": -21.6, "its_range_over_the_methods": [-25.7, -21.2], "free_energy_of_reaction_eV": -0.53}, "400 °C": {"log10_prefactor_per_s": 13.5, "log10_rate_once_there_per_s": 0.3, "log10_rate_at_1_bar_per_s": -6.6, "its_range_over_the_methods": [-8.4, -6.4], "free_energy_of_reaction_eV": -0.46}, "900 °C": {"log10_prefactor_per_s": 13.1, "log10_rate_once_there_per_s": 5.5, "log10_rate_at_1_bar_per_s": -1.2, "its_range_over_the_methods": [-2.3, -1.1], "free_energy_of_reaction_eV": -0.42}}}}, {"cell": 3, "atoms_M_and_X": [14, 88], "chosen_for": "a low top", "outcome": "The path has 2 saddles. The barrier counts from another minimum of the molecule's, which lies 0.26 eV under the path's start.", "over_the_free_gas_and_the_bare_film_eV": {"before the top": {"r²SCAN+rVV10": -0.61, "r²SCAN": -0.38, "rev-vdW-DF2": -0.55, "PBE0-D3(BJ)": -0.6}, "top": {"r²SCAN+rVV10": 1.04, "r²SCAN": 1.31, "rev-vdW-DF2": 1.02, "PBE0-D3(BJ)": 0.98}, "products": {"r²SCAN+rVV10": -0.63, "r²SCAN": -0.48, "rev-vdW-DF2": -0.59, "PBE0-D3(BJ)": -0.57}}, "barrier_eV": {"r²SCAN+rVV10": 1.65, "r²SCAN": 1.69, "rev-vdW-DF2": 1.57, "PBE0-D3(BJ)": 1.58}, "r²SCAN+rVV10": {"zero-point_energies_to_add_eV": {"before the top": 0.08, "top": 0.08, "products": -0.18}, "top's_imaginary_wavenumber_with_the_rest_of_the_film_held_per_cm": 96, "each_step's_start,_saddle_and_end_over_the_path's_start,_at_the_search's_settings,_eV": [[0.0, 1.39, 1.2], [1.2, 1.24, -0.12]], "bare_film": {"M's_neighbours_Å": "H 1.49, N 1.76, C 1.85, C 1.89", "X's_neighbours_Å": "Si 1.49", "distances_Å": {"M–X": 1.49}, "Bader_charges": {"M": 2.83, "X": -0.67}, "gap_at_Γ_eV": {"r²SCAN+rVV10": 4.08, "PBE0-D3(BJ)": 5.67}}, "before the top": {"distances_Å": {"M–X": 1.5, "M–Y": 4.06, "Y–H": 1.02, "X–H": 2.29}, "Bader_charges": {"M": 2.83, "X": -0.68, "Y": -1.22, "H": 0.42}, "Y's_neighbours_Å": "H 1.02, H 1.02, H 1.02", "gap_at_Γ_eV": {"r²SCAN+rVV10": 4.1, "PBE0-D3(BJ)": 5.69}}, "top": {"distances_Å": {"M–X": 2.0, "M–Y": 1.9, "Y–H": 1.02, "X–H": 2.16}, "Bader_charges": {"M": 2.86, "X": -0.66, "Y": -1.42, "H": 0.48}, "gap_at_Γ_eV": {"r²SCAN+rVV10": 3.75, "PBE0-D3(BJ)": 5.33}}, "products": {"distances_Å": {"M–Y": 1.72}, "Bader_charges": {"M": 2.96, "Y": -1.6}, "Y's_neighbours_Å": "H 1.02, H 1.02, Si 1.72", "gap_at_Γ_eV": {"r²SCAN+rVV10": 4.08, "PBE0-D3(BJ)": 5.68}}, "atoms_about_M_at_the_top_Å": "Si(M) 0.00 0.00 0.00; N 0.38 1.77 -0.08; C 1.60 -0.75 0.48; C -0.57 -0.48 -1.68; N(Y) -1.18 0.31 1.46; H(X) -0.44 -1.86 0.59; H -0.58 0.70 2.21; H -1.50 0.07 -1.89; H -1.89 1.02 1.24; H(H) -1.63 -0.54 1.81; Si 1.21 -2.59 0.38; Si 2.83 0.21 -0.59; Si 1.64 2.19 1.04; Si -0.99 -2.29 -1.86; C 0.50 -3.29 -1.29; H -2.11 -3.13 0.09; C -2.50 -2.87 -0.90; H -3.62 -1.09 1.63; N 0.85 -3.58 1.92; H -1.33 -0.34 4.17; H 0.06 -4.28 -1.11; H -3.95 1.33 1.81", "rates": {"25 °C": {"log10_prefactor_per_s": 12.1, "log10_rate_once_there_per_s": -15.8, "log10_rate_at_1_bar_per_s": -15.8, "its_range_over_the_methods": [-18.2, -14.5], "free_energy_of_reaction_eV": -0.68}, "400 °C": {"log10_prefactor_per_s": 12.0, "log10_rate_once_there_per_s": -0.4, "log10_rate_at_1_bar_per_s": -3.3, "its_range_over_the_methods": [-5.3, -2.8], "free_energy_of_reaction_eV": -0.6}, "900 °C": {"log10_prefactor_per_s": 11.9, "log10_rate_once_there_per_s": 4.8, "log10_rate_at_1_bar_per_s": 0.4, "its_range_over_the_methods": [-0.8, 0.7], "free_energy_of_reaction_eV": -0.55}}}}, {"cell": 3, "atoms_M_and_X": [27, 91], "chosen_for": "low products", "outcome": "The path has one saddle.", "over_the_free_gas_and_the_bare_film_eV": {"before the top": {"r²SCAN+rVV10": -0.32, "r²SCAN": -0.05, "rev-vdW-DF2": -0.24, "PBE0-D3(BJ)": -0.3}, "top": {"r²SCAN+rVV10": 1.14, "r²SCAN": 1.4, "rev-vdW-DF2": 1.18, "PBE0-D3(BJ)": 1.14}, "products": {"r²SCAN+rVV10": -0.71, "r²SCAN": -0.55, "rev-vdW-DF2": -0.66, "PBE0-D3(BJ)": -0.62}}, "barrier_eV": {"r²SCAN+rVV10": 1.47, "r²SCAN": 1.45, "rev-vdW-DF2": 1.42, "PBE0-D3(BJ)": 1.44}, "r²SCAN+rVV10": {"zero-point_energies_to_add_eV": {"before the top": 0.09, "top": 0.02, "products": -0.18}, "top's_imaginary_wavenumber_with_the_rest_of_the_film_held_per_cm": 466, "bare_film": {"M's_neighbours_Å": "H 1.49, N 1.72, N 1.76, C 1.88", "X's_neighbours_Å": "Si 1.49", "distances_Å": {"M–X": 1.49}, "Bader_charges": {"M": 2.91, "X": -0.68}, "gap_at_Γ_eV": {"r²SCAN+rVV10": 4.08, "PBE0-D3(BJ)": 5.67}}, "before the top": {"distances_Å": {"M–X": 1.49, "M–Y": 3.5, "Y–H": 1.02, "X–H": 2.51}, "Bader_charges": {"M": 2.91, "X": -0.68, "Y": -1.22, "H": 0.39}, "Y's_neighbours_Å": "H 1.02, H 1.02, H 1.02", "gap_at_Γ_eV": {"r²SCAN+rVV10": 4.1, "PBE0-D3(BJ)": 5.68}}, "top": {"distances_Å": {"M–X": 2.5, "M–Y": 1.83, "Y–H": 1.19, "X–H": 1.13}, "Bader_charges": {"M": 3.0, "X": -0.6, "Y": -1.48, "H": 0.43}, "other_bonds_changed": {"made": {"Si–H(X)": 1}}, "gap_at_Γ_eV": {"r²SCAN+rVV10": 3.75, "PBE0-D3(BJ)": 5.32}}, "products": {"distances_Å": {"M–Y": 1.72}, "Bader_charges": {"M": 3.02, "Y": -1.63}, "Y's_neighbours_Å": "H 1.02, H 1.02, Si 1.72", "gap_at_Γ_eV": {"r²SCAN+rVV10": 4.05, "PBE0-D3(BJ)": 5.66}}, "atoms_about_M_at_the_top_Å": "Si(M) 0.00 0.00 0.00; N -0.05 1.72 0.00; N -1.37 -0.69 0.79; N(Y) -0.06 -0.24 -1.81; C 1.56 -0.82 0.59; H(H) 1.04 0.19 -1.89; H 0.53 2.11 -0.75; H -2.26 -0.23 0.63; H -0.74 0.36 -2.30; H -0.12 -1.18 -2.19; H(X) 1.97 0.61 -1.41; Si -1.36 -2.44 0.80; Si 1.85 -0.04 2.33; Si 0.12 2.56 1.51; H -0.93 -2.80 -0.54; Si 3.00 -0.47 -0.70; H 0.41 -3.07 -1.73; N 2.87 -1.40 -2.29; H 3.65 1.90 -0.39; C 4.19 1.03 -0.78; N 3.10 1.24 -3.37; Si 3.45 -0.45 -3.61; Si 4.63 1.39 -2.52", "rates": {"25 °C": {"log10_prefactor_per_s": 13.2, "log10_rate_once_there_per_s": -11.5, "log10_rate_at_1_bar_per_s": -14.7, "its_range_over_the_methods": [-19.1, -14.7], "free_energy_of_reaction_eV": -0.75}, "400 °C": {"log10_prefactor_per_s": 12.4, "log10_rate_once_there_per_s": 1.4, "log10_rate_at_1_bar_per_s": -4.1, "its_range_over_the_methods": [-6.0, -4.0], "free_energy_of_reaction_eV": -0.65}, "900 °C": {"log10_prefactor_per_s": 12.1, "log10_rate_once_there_per_s": 5.8, "log10_rate_at_1_bar_per_s": -0.2, "its_range_over_the_methods": [-1.3, -0.2], "free_energy_of_reaction_eV": -0.58}}}}], "run_times": ["r²SCAN+rVV10 relaxation of the film alone, in VASP, 3 runs (140 atoms): 214 to 271 s each on 16 vCPUs (AMD EPYC, Intel Xeon).", "a search for the reaction's paths with the learned potential PET-MAD and D3(BJ), 3 runs (144 atoms): 662 to 2,798 s each on 32 vCPUs (AMD EPYC, Intel Xeon).", "r²SCAN+rVV10 search for the saddle and its two sides, in VASP, with the learned potential PET-MAD choosing the steps, 6 runs (144 atoms): 1,918 to 3,662 s each on 16 vCPUs (AMD EPYC).", "r²SCAN+rVV10 relaxation of the products, in VASP, with the learned potential PET-MAD choosing the steps, 12 runs (142 atoms): 150 to 581 s each on 16 vCPUs (AMD EPYC, Intel Xeon).", "single points in r²SCAN+rVV10, then rev-vdW-DF2, then r²SCAN, then PBE0-D3(BJ), in VASP, 23 runs (2 to 144 atoms): 162 to 1,637 s each on 16 vCPUs (AMD EPYC, Intel Xeon).", "r²SCAN+rVV10 vibrations of the reacting atoms, by finite differences, in VASP, 24 runs (140 to 144 atoms): 483 to 2,963 s each on 16 vCPUs (AMD EPYC, Intel Xeon).", "r²SCAN+rVV10 single points with no spin, opposed spins and as a triplet, in VASP, 12 runs (142 to 144 atoms): 368 to 834 s each on 16 vCPUs (AMD EPYC, Intel Xeon).", "r²SCAN+rVV10 relaxation of the film once the gas is taken out, in VASP, with the learned potential PET-MAD choosing the steps, 6 runs (140 atoms): 181 to 409 s each on 16 vCPUs (AMD EPYC).", "r²SCAN+rVV10 relaxation and vibrations of the free gas, in VASP, 2 runs (2 to 4 atoms): 198 to 650 s each on 16 vCPUs (AMD EPYC, Intel Xeon)."]}